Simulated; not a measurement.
{"material": "amorphous Ti₀.₈Y₀.₂O₁.₉ on InGaP₂", "family": "amorphous insulators on silicon, germanium and other cubic channels", "design": {"channel": "InGaP2", "host": "Ti", "guest": "Y", "share": 0.2, "nitrogen": 0}, "what": "one periodic stack of amorphous Ti₀.₈Y₀.₂O₁.₉ and InGaP₂(001), with two interfaces", "formula": "Ga24In24Ti40Y10O107P40", "method": "A stack is periodic, with two abrupt interfaces on InGaP₂(001), and has no native oxide, interlayer, hydrogen or fixed charge. Both of the channel's faces end in Ga and In. The insulator has just enough extra anions to take the electrons of the faces' cut bonds. The channel is an unstrained, ordered cell of eight atoms, and not a random alloy. The insulator was melted and quenched between the faces by the learned potential PET-MAD, with every mass set to 25 u, under restraints that keep the channel whole, its back bonds free of anions, the anions apart and the film unpolarised. Then r²SCAN relaxed it for up to about eight steps at one k-point, with the channel's inner planes held, and lined up the two sides by the potentials at their atoms. The insulator's edges are medians over 6 cells of the glass alone, which PET-MAD quenched and r²SCAN relaxed. They are from PBE0 with 1/ε∞ of exact exchange, in one snapshot of PET-MAD's zero-point and 300 K vibrations. The channel's edges are HSE06's at r²SCAN's lattice, with the valence edge raised as spin–orbit coupling raises r²SCAN's. The code is our DFT code, but for the channel's lattice and spin–orbit shift and the glass's ε∞, which are VASP's.", "check_against_measurements": {"summary": "This method failed its check, against internal photoemission from one group on 12 channels and photoemission from seven groups on silicon. Between channels, a change in the insulator's conduction edge over the channel's valence edge was 0.68 eV off (root mean square), where 0.5 was allowed and predicting no change gives 0.70. A change of insulator was 0.69 eV off for electrons, against 0.64, and 0.87 for holes, against 0.92. Without silica, both were about twice as far off as predicting no change. Against internal photoemission, the conduction edges of insulators other than silica lay 0.5 eV too low on silicon, on average, and 0.5 eV too high on germanium. Barriers for holes were 0.7 eV too high on average, and Al₂O₃'s and HfO₂'s on silicon 0.9 to 2.3 eV too high. Nine of the alloy channels weren't compared, SiGe among them. The channel's gap, which the barrier for electrons subtracts, is unchecked, as are the density, the permittivity and the bonds.", "properties": {}}, "caveats": ["The potential feels no long-range field, and it sets where the ions near the interface end up, and so the interface's dipole. Melting eight pairs again in r²SCAN moved their mean barriers by up to 0.7 eV, and the standard errors leave that out.", "A stack has a gap if r²SCAN gives it over 0.3 eV at its one k-point. The others are averaged in, and the mean is unsound if they are the majority.", "By our own rule, a cell is partly crystallised if its cations' strongest Bragg peak is over half a perfect crystal's. Glassy ones have 0.15 to 0.4 of it, and some lie between.", "The hybrid's gaps of these glasses can miss those of real films by about 2 eV either way. Silica's is 9.9 eV against a measured 8.9 (Afanas'ev and Stesmans, 2000)."], "this_stack": {"electron_barrier_ev": 0.526, "hole_barrier_ev": 2.659, "r2scan_gap_at_one_k_point_ev": 1.565}, "mean_of_all_stacks": {"electron_barrier_ev": 0.818, "hole_barrier_ev": 2.365, "percent_with_a_gap": 100.0}, "partly_crystallised": false, "strongest_bragg_peak_of_the_cations": 0.182, "mean_atom_of_the_channel_faces": {"bonds_to_insulator_anions": 2.312, "bonds_to_insulator_cations": 0.188, "bonds_along_the_face": 0.0, "share_with_under_four_bonds": 0.0}, "largest_force_left_ev_angstrom": 0.075, "quench_ps": 13.8, "structure_from_learned_potential": {"lattice_angstrom": [[11.355, 0.0, 0.0], [0.0, 11.355, 0.0], [0.0, 0.0, 32.167]], "sites_fractional": [["Ga", 0.9885, 0.9853, 0.4363], ["In", 0.3037, 0.2746, 0.4483], ["Ga", 0.9756, 0.4628, 0.4387], ["In", 0.2721, 0.7938, 0.4449], ["Ga", 0.499, 0.9871, 0.4323], ["In", 0.7342, 0.2137, 0.4461], ["Ga", 0.5125, 0.5116, 0.441], ["In", 0.7602, 0.7394, 0.4502], ["P", 0.1204, 0.3576, 0.4002], ["P", 0.3905, 0.1325, 0.3953], ["P", 0.119, 0.876, 0.3945], ["P", 0.3801, 0.6304, 0.4015], ["P", 0.6197, 0.3683, 0.4005], ["P", 0.8791, 0.1207, 0.3969], ["P", 0.6251, 0.8569, 0.3984], ["P", 0.8859, 0.6194, 0.3993], ["Ga", 0.0021, 0.2482, 0.3536], ["In", 0.2512, 0.006, 0.3526], ["Ga", 0.0001, 0.7469, 0.3539], ["In", 0.2445, 0.4985, 0.3561], ["Ga", 0.5036, 0.2554, 0.3524], ["In", 0.7463, 0.9939, 0.3528], ["Ga", 0.4986, 0.7446, 0.3542], ["In", 0.7497, 0.498, 0.3543], ["P", 0.1144, 0.125, 0.3089], ["P", 0.3856, 0.375, 0.3089], ["P", 0.1144, 0.625, 0.3089], ["P", 0.3856, 0.875, 0.3089], ["P", 0.6144, 0.125, 0.3089], ["P", 0.8856, 0.375, 0.3089], ["P", 0.6144, 0.625, 0.3089], ["P", 0.8856, 0.875, 0.3089], ["Ga", 0.0, 0.0, 0.2647], ["In", 0.25, 0.25, 0.2647], ["Ga", 0.0, 0.5, 0.2647], ["In", 0.25, 0.75, 0.2647], ["Ga", 0.5, 0.0, 0.2647], ["In", 0.75, 0.25, 0.2647], ["Ga", 0.5, 0.5, 0.2647], ["In", 0.75, 0.75, 0.2647], ["P", 0.1144, 0.375, 0.2206], ["P", 0.3856, 0.125, 0.2206], ["P", 0.1144, 0.875, 0.2206], ["P", 0.3856, 0.625, 0.2206], ["P", 0.6144, 0.375, 0.2206], ["P", 0.8856, 0.125, 0.2206], ["P", 0.6144, 0.875, 0.2206], ["P", 0.8856, 0.625, 0.2206], ["Ga", 0.0, 0.25, 0.1765], ["In", 0.25, 0.0, 0.1765], ["Ga", 0.0, 0.75, 0.1765], ["In", 0.25, 0.5, 0.1765], ["Ga", 0.5, 0.25, 0.1765], ["In", 0.75, 0.0, 0.1765], ["Ga", 0.5, 0.75, 0.1765], ["In", 0.75, 0.5, 0.1765], ["P", 0.1144, 0.125, 0.1324], ["P", 0.3856, 0.375, 0.1324], ["P", 0.1144, 0.625, 0.1324], ["P", 0.3856, 0.875, 0.1324], ["P", 0.6144, 0.125, 0.1324], ["P", 0.8856, 0.375, 0.1324], ["P", 0.6144, 0.625, 0.1324], ["P", 0.8856, 0.875, 0.1324], ["Ga", 0.9996, 0.9959, 0.0893], ["In", 0.2532, 0.2531, 0.0871], ["Ga", 0.003, 0.4997, 0.0871], ["In", 0.2488, 0.7533, 0.0883], ["Ga", 0.5023, 0.9971, 0.0862], ["In", 0.7507, 0.2488, 0.0882], ["Ga", 0.4954, 0.5069, 0.088], ["In", 0.7464, 0.755, 0.0859], ["P", 0.1249, 0.3827, 0.0414], ["P", 0.3937, 0.1303, 0.0412], ["P", 0.1113, 0.8735, 0.0448], ["P", 0.3832, 0.6362, 0.0417], ["P", 0.6204, 0.3893, 0.048], ["P", 0.8875, 0.119, 0.0464], ["P", 0.623, 0.8866, 0.0389], ["P", 0.8909, 0.631, 0.043], ["Ga", 0.0026, 0.2474, 0.005], ["In", 0.2186, 0.0339, 0.0072], ["Ga", 0.0131, 0.7382, 0.994], ["In", 0.2382, 0.5339, 0.9944], ["Ga", 0.5361, 0.2497, 0.0036], ["In", 0.7607, 0.0282, 0.9892], ["Ga", 0.5096, 0.7551, 0.9963], ["In", 0.7731, 0.4916, 0.0009], ["O", 0.2465, 0.9074, 0.7155], ["O", 0.0877, 0.4763, 0.673], ["O", 0.9065, 0.8735, 0.4678], ["O", 0.431, 0.9803, 0.5537], ["Ti", 0.5115, 0.0134, 0.832], ["Ti", 0.9366, 0.5379, 0.8061], ["O", 0.569, 0.6191, 0.9718], ["O", 0.2923, 0.3589, 0.7271], ["Ti", 0.2103, 0.6325, 0.8314], ["O", 0.0271, 0.664, 0.552], ["O", 0.8972, 0.4816, 0.5483], ["O", 0.453, 0.8972, 0.8728], ["O", 0.9311, 0.0662, 0.7214], ["O", 0.5554, 0.5246, 0.8867], ["O", 0.614, 0.7841, 0.6249], ["Ti", 0.5729, 0.6156, 0.5337], ["O", 0.6548, 0.2303, 0.8962], ["O", 0.7823, 0.2986, 0.5782], ["Ti", 0.2609, 0.9035, 0.8281], ["O", 0.6918, 0.6065, 0.5729], ["O", 0.0945, 0.617, 0.9685], ["O", 0.2611, 0.7635, 0.8559], ["Y", 0.052, 0.0153, 0.9203], ["Ti", 0.8472, 0.8018, 0.9207], ["O", 0.8262, 0.2867, 0.7336], ["Y", 0.6907, 0.5952, 0.8465], ["O", 0.4546, 0.5135, 0.5534], ["Ti", 0.997, 0.798, 0.5108], ["O", 0.3413, 0.5052, 0.9393], ["O", 0.3105, 0.1262, 0.6696], ["Ti", 0.8492, 0.0722, 0.6731], ["O", 0.2985, 0.8734, 0.6284], ["O", 0.6663, 0.1818, 0.981], ["O", 0.8729, 0.6527, 0.9374], ["O", 0.9586, 0.8631, 0.9603], ["O", 0.6918, 0.7557, 0.8851], ["O", 0.7645, 0.867, 0.7525], ["O", 0.6578, 0.9931, 0.5563], ["O", 0.5983, 0.6181, 0.4754], ["O", 0.0625, 0.6488, 0.8058], ["O", 0.5332, 0.7629, 0.5465], ["O", 0.3629, 0.3194, 0.569], ["Ti", 0.9028, 0.1431, 0.7705], ["O", 0.9168, 0.8936, 0.8795], ["Ti", 0.0567, 0.0803, 0.5339], ["O", 0.5742, 0.2058, 0.5512], ["O", 0.1816, 0.4553, 0.5665], ["O", 0.3936, 0.9442, 0.798], ["O", 0.8549, 0.3837, 0.4683], ["O", 0.8531, 0.1163, 0.9342], ["O", 0.0591, 0.7811, 0.6289], ["O", 0.1362, 0.8857, 0.7931], ["Ti", 0.9772, 0.9026, 0.6023], ["O", 0.1289, 0.7722, 0.4854], ["O", 0.8929, 0.0199, 0.8048], ["Ti", 0.3528, 0.9523, 0.9181], ["O", 0.4856, 0.3215, 0.9538], ["O", 0.7179, 0.1293, 0.6286], ["O", 0.6162, 0.5051, 0.6507], ["Ti", 0.4978, 0.2242, 0.9051], ["O", 0.0124, 0.7756, 0.7326], ["O", 0.7197, 0.894, 0.9454], ["O", 0.9141, 0.2202, 0.6531], ["O", 0.8223, 0.6764, 0.7884], ["O", 0.894, 0.3482, 0.9787], ["O", 0.5584, 0.3475, 0.7643], ["Ti", 0.6898, 0.6491, 0.6407], ["Ti", 0.7532, 0.136, 0.5654], ["O", 0.4573, 0.5874, 0.7246], ["O", 0.1514, 0.3467, 0.8953], ["Ti", 0.0826, 0.2762, 0.8469], ["O", 0.8824, 0.9399, 0.647], ["O", 0.0168, 0.1463, 0.8686], ["O", 0.5839, 0.6596, 0.7925], ["Ti", 0.5139, 0.0832, 0.52], ["Ti", 0.1735, 0.7846, 0.7393], ["O", 0.7668, 0.4582, 0.8009], ["O", 0.7049, 0.0506, 0.7008], ["O", 0.3994, 0.3381, 0.8803], ["Ti", 0.2765, 0.4515, 0.8904], ["O", 0.2895, 0.6369, 0.6046], ["Y", 0.9649, 0.6443, 0.6821], ["Ti", 0.2072, 0.2843, 0.5488], ["Ti", 0.7183, 0.3299, 0.7756], ["O", 0.8484, 0.6486, 0.6247], ["O", 0.4274, 0.0895, 0.9271], ["O", 0.0476, 0.077, 0.48], ["O", 0.2344, 0.9942, 0.8747], ["O", 0.0884, 0.0456, 0.6151], ["O", 0.7814, 0.2, 0.5102], ["O", 0.5663, 0.2629, 0.6692], ["Ti", 0.4529, 0.6974, 0.7605], ["O", 0.324, 0.51, 0.8341], ["O", 0.0375, 0.2478, 0.5567], ["O", 0.4731, 0.1625, 0.8426], ["Ti", 0.9514, 0.3819, 0.7084], ["Ti", 0.3275, 0.4892, 0.5917], ["O", 0.6176, 0.0265, 0.7889], ["O", 0.4703, 0.8468, 0.9483], ["O", 0.8745, 0.8207, 0.5696], ["Ti", 0.6256, 0.9564, 0.7406], ["Y", 0.4735, 0.4167, 0.6967], ["O", 0.4282, 0.4062, 0.4748], ["O", 0.3895, 0.9169, 0.4648], ["Ti", 0.5378, 0.4911, 0.9391], ["O", 0.836, 0.6904, 0.507], ["O", 0.3358, 0.4312, 0.6467], ["Y", 0.4125, 0.3355, 0.8128], ["O", 0.639, 0.4118, 0.5191], ["Ti", 0.5805, 0.1039, 0.6628], ["O", 0.5043, 0.0144, 0.6256], ["Ti", 0.5997, 0.8687, 0.9054], ["Y", 0.9432, 0.8359, 0.7946], ["Ti", 0.1957, 0.366, 0.6733], ["O", 0.0071, 0.4116, 0.8305], ["O", 0.194, 0.3164, 0.4971], ["O", 0.2248, 0.2949, 0.8134], ["O", 0.6931, 0.4276, 0.9479], ["O", 0.4136, 0.1987, 0.5005], ["Y", 0.8119, 0.0955, 0.8643], ["O", 0.093, 0.1382, 0.9751], ["Y", 0.3048, 0.0485, 0.6063], ["Ti", 0.8499, 0.656, 0.5635], ["O", 0.5537, 0.8078, 0.7347], ["Ti", 0.709, 0.7173, 0.7502], ["O", 0.2248, 0.9382, 0.9517], ["O", 0.1549, 0.5686, 0.8809], ["O", 0.0637, 0.5256, 0.4814], ["O", 0.4963, 0.0343, 0.7118], ["Ti", 0.7921, 0.367, 0.5225], ["O", 0.1935, 0.6903, 0.6914], ["O", 0.962, 0.4994, 0.7452], ["O", 0.038, 0.2153, 0.7861], ["Ti", 0.7849, 0.2783, 0.9355], ["O", 0.8625, 0.4534, 0.671], ["O", 0.2146, 0.1173, 0.5477], ["O", 0.6462, 0.9914, 0.8705], ["O", 0.7755, 0.2109, 0.8072], ["Ti", 0.5555, 0.8933, 0.5831], ["O", 0.9035, 0.0757, 0.5719], ["O", 0.2786, 0.1312, 0.7574], ["Ti", 0.4834, 0.3379, 0.5274], ["Ti", 0.1868, 0.2559, 0.7577], ["O", 0.7519, 0.6696, 0.6982], ["O", 0.8734, 0.337, 0.8963], ["Ti", 0.0528, 0.5158, 0.535], ["O", 0.8821, 0.586, 0.8582], ["O", 0.0609, 0.9195, 0.5462], ["Ti", 0.2183, 0.7471, 0.6382], ["Y", 0.7334, 0.3407, 0.6407], ["O", 0.2906, 0.7062, 0.7754], ["O", 0.0892, 0.2769, 0.7097], ["Ti", 0.3333, 0.0417, 0.7139], ["Ti", 0.0268, 0.1927, 0.6125], ["O", 0.16, 0.2736, 0.6253], ["Y", 0.9811, 0.506, 0.9091], ["O", 0.5993, 0.0721, 0.469]]}, "structure_after_r2scan": {"lattice_angstrom": [[11.355, 0.0, 0.0], [0.0, 11.355, 0.0], [0.0, 0.0, 32.167]], "sites_fractional": [["Ga", 0.9826, 0.9791, 0.4361], ["In", 0.2927, 0.272, 0.4463], ["Ga", 0.9668, 0.4583, 0.4399], ["In", 0.2755, 0.7996, 0.4472], ["Ga", 0.4993, 0.9894, 0.4297], ["In", 0.7282, 0.2108, 0.4465], ["Ga", 0.5068, 0.5041, 0.4414], ["In", 0.7543, 0.7331, 0.4509], ["P", 0.115, 0.3579, 0.4003], ["P", 0.3871, 0.1321, 0.3941], ["P", 0.1193, 0.8732, 0.3957], ["P", 0.3788, 0.6318, 0.4027], ["P", 0.6167, 0.3652, 0.4006], ["P", 0.8766, 0.1196, 0.3976], ["P", 0.6238, 0.8538, 0.3984], ["P", 0.8831, 0.6172, 0.3998], ["Ga", 0.9998, 0.2464, 0.3533], ["In", 0.2488, 0.003, 0.3522], ["Ga", 0.9993, 0.7449, 0.3541], ["In", 0.2437, 0.499, 0.3565], ["Ga", 0.5024, 0.2541, 0.3518], ["In", 0.7453, 0.9927, 0.3529], ["Ga", 0.4969, 0.743, 0.3539], ["In", 0.7476, 0.496, 0.3544], ["P", 0.1144, 0.125, 0.3089], ["P", 0.3856, 0.375, 0.3089], ["P", 0.1144, 0.625, 0.3089], ["P", 0.3856, 0.875, 0.3089], ["P", 0.6144, 0.125, 0.3089], ["P", 0.8856, 0.375, 0.3089], ["P", 0.6144, 0.625, 0.3089], ["P", 0.8856, 0.875, 0.3089], ["Ga", 0.0, 0.0, 0.2647], ["In", 0.25, 0.25, 0.2647], ["Ga", 0.0, 0.5, 0.2647], ["In", 0.25, 0.75, 0.2647], ["Ga", 0.5, 0.0, 0.2647], ["In", 0.75, 0.25, 0.2647], ["Ga", 0.5, 0.5, 0.2647], ["In", 0.75, 0.75, 0.2647], ["P", 0.1144, 0.375, 0.2206], ["P", 0.3856, 0.125, 0.2206], ["P", 0.1144, 0.875, 0.2206], ["P", 0.3856, 0.625, 0.2206], ["P", 0.6144, 0.375, 0.2206], ["P", 0.8856, 0.125, 0.2206], ["P", 0.6144, 0.875, 0.2206], ["P", 0.8856, 0.625, 0.2206], ["Ga", 0.0, 0.25, 0.1765], ["In", 0.25, 0.0, 0.1765], ["Ga", 0.0, 0.75, 0.1765], ["In", 0.25, 0.5, 0.1765], ["Ga", 0.5, 0.25, 0.1765], ["In", 0.75, 0.0, 0.1765], ["Ga", 0.5, 0.75, 0.1765], ["In", 0.75, 0.5, 0.1765], ["P", 0.1144, 0.125, 0.1324], ["P", 0.3856, 0.375, 0.1324], ["P", 0.1144, 0.625, 0.1324], ["P", 0.3856, 0.875, 0.1324], ["P", 0.6144, 0.125, 0.1324], ["P", 0.8856, 0.375, 0.1324], ["P", 0.6144, 0.625, 0.1324], ["P", 0.8856, 0.875, 0.1324], ["Ga", 0.9972, 0.0001, 0.0896], ["In", 0.2522, 0.253, 0.087], ["Ga", 0.0002, 0.4988, 0.0866], ["In", 0.2498, 0.7524, 0.0886], ["Ga", 0.5022, 0.9963, 0.0863], ["In", 0.7495, 0.2518, 0.0872], ["Ga", 0.4988, 0.5033, 0.088], ["In", 0.7471, 0.754, 0.0865], ["P", 0.1206, 0.3795, 0.0402], ["P", 0.3946, 0.1303, 0.0413], ["P", 0.1129, 0.8793, 0.0465], ["P", 0.3849, 0.6329, 0.0422], ["P", 0.6269, 0.3973, 0.0454], ["P", 0.885, 0.1192, 0.0447], ["P", 0.6209, 0.8819, 0.0382], ["P", 0.889, 0.6313, 0.0431], ["Ga", 0.0011, 0.2443, 0.0017], ["In", 0.2202, 0.0353, 0.0062], ["Ga", 0.0186, 0.7453, 0.999], ["In", 0.2343, 0.5348, 0.9965], ["Ga", 0.5384, 0.2508, 0.0052], ["In", 0.7578, 0.0159, 0.9893], ["Ga", 0.5086, 0.746, 0.9962], ["In", 0.7553, 0.5314, 0.9915], ["O", 0.2308, 0.8863, 0.7175], ["O", 0.0703, 0.4672, 0.6736], ["O", 0.9045, 0.862, 0.4668], ["O", 0.4179, 0.966, 0.5533], ["Ti", 0.4988, 0.0058, 0.833], ["Ti", 0.9203, 0.5256, 0.8073], ["O", 0.5756, 0.6096, 0.9708], ["O", 0.2756, 0.3438, 0.7266], ["Ti", 0.1914, 0.621, 0.8352], ["O", 0.0148, 0.6591, 0.5537], ["O", 0.8854, 0.4733, 0.5503], ["O", 0.4459, 0.8886, 0.8737], ["O", 0.9093, 0.0577, 0.723], ["O", 0.5407, 0.5042, 0.886], ["O", 0.602, 0.7737, 0.6253], ["Ti", 0.56, 0.6053, 0.5341], ["O", 0.6354, 0.2136, 0.8988], ["O", 0.7639, 0.2893, 0.5787], ["Ti", 0.2475, 0.8904, 0.8303], ["O", 0.6803, 0.595, 0.5722], ["O", 0.1014, 0.6318, 0.9723], ["O", 0.2521, 0.7495, 0.8585], ["Y", 0.0427, 0.0026, 0.9215], ["Ti", 0.8422, 0.7793, 0.9208], ["O", 0.8047, 0.2796, 0.7318], ["Y", 0.6733, 0.583, 0.8457], ["O", 0.442, 0.5036, 0.5545], ["Ti", 0.9946, 0.785, 0.5094], ["O", 0.3349, 0.4978, 0.9403], ["O", 0.2873, 0.1052, 0.6672], ["Ti", 0.8302, 0.0638, 0.6739], ["O", 0.2806, 0.8563, 0.6309], ["O", 0.6684, 0.1786, 0.982], ["O", 0.853, 0.6247, 0.939], ["O", 0.9479, 0.8494, 0.9599], ["O", 0.6805, 0.7415, 0.8843], ["O", 0.7426, 0.8616, 0.7557], ["O", 0.646, 0.9806, 0.5555], ["O", 0.591, 0.6093, 0.4766], ["O", 0.0445, 0.637, 0.8085], ["O", 0.5197, 0.7524, 0.5466], ["O", 0.3486, 0.3091, 0.5677], ["Ti", 0.8828, 0.1322, 0.7721], ["O", 0.9169, 0.8505, 0.8773], ["Ti", 0.0417, 0.0685, 0.5349], ["O", 0.5581, 0.1898, 0.5482], ["O", 0.168, 0.4419, 0.5663], ["O", 0.3787, 0.9342, 0.8003], ["O", 0.8459, 0.3782, 0.4696], ["O", 0.8455, 0.1012, 0.9353], ["O", 0.0403, 0.7712, 0.6299], ["O", 0.1195, 0.8723, 0.7966], ["Ti", 0.9588, 0.8925, 0.6028], ["O", 0.1309, 0.7658, 0.4868], ["O", 0.8746, 0.0147, 0.8086], ["Ti", 0.3459, 0.9368, 0.92], ["O", 0.4762, 0.3137, 0.9551], ["O", 0.6996, 0.1199, 0.6286], ["O", 0.6013, 0.4957, 0.6524], ["Ti", 0.4805, 0.2123, 0.9073], ["O", 0.9908, 0.7658, 0.7369], ["O", 0.7175, 0.8811, 0.9434], ["O", 0.8964, 0.2085, 0.653], ["O", 0.8032, 0.6693, 0.7918], ["O", 0.9014, 0.3454, 0.9699], ["O", 0.5378, 0.3423, 0.7648], ["Ti", 0.6757, 0.6406, 0.6429], ["Ti", 0.7367, 0.1258, 0.5649], ["O", 0.4323, 0.5812, 0.7228], ["O", 0.133, 0.3345, 0.8957], ["Ti", 0.0716, 0.2613, 0.8467], ["O", 0.8678, 0.9328, 0.6484], ["O", 0.0082, 0.1313, 0.8687], ["O", 0.5649, 0.6435, 0.7913], ["Ti", 0.4942, 0.0679, 0.516], ["Ti", 0.1508, 0.7701, 0.743], ["O", 0.7505, 0.4488, 0.7992], ["O", 0.684, 0.0391, 0.7002], ["O", 0.377, 0.325, 0.883], ["Ti", 0.2596, 0.4419, 0.8932], ["O", 0.2665, 0.6218, 0.606], ["Y", 0.9493, 0.6363, 0.6848], ["Ti", 0.1936, 0.2718, 0.5473], ["Ti", 0.6985, 0.3224, 0.7737], ["O", 0.832, 0.6383, 0.6266], ["O", 0.4152, 0.077, 0.93], ["O", 0.0361, 0.0679, 0.4811], ["O", 0.2236, 0.981, 0.8763], ["O", 0.0733, 0.0354, 0.6138], ["O", 0.7731, 0.1932, 0.511], ["O", 0.5471, 0.2529, 0.6693], ["Ti", 0.4326, 0.6868, 0.7604], ["O", 0.3037, 0.4971, 0.8373], ["O", 0.0244, 0.2356, 0.5571], ["O", 0.4581, 0.1541, 0.8445], ["Ti", 0.9338, 0.3738, 0.709], ["Ti", 0.3138, 0.4771, 0.5919], ["O", 0.5953, 0.028, 0.7872], ["O", 0.4669, 0.8347, 0.9482], ["O", 0.8516, 0.812, 0.5732], ["Ti", 0.6043, 0.9487, 0.741], ["Y", 0.456, 0.4072, 0.6974], ["O", 0.418, 0.3982, 0.4742], ["O", 0.3946, 0.9265, 0.4671], ["Ti", 0.5253, 0.4777, 0.939], ["O", 0.8295, 0.6839, 0.5079], ["O", 0.3204, 0.4183, 0.6467], ["Y", 0.3967, 0.3266, 0.8158], ["O", 0.6251, 0.3983, 0.5185], ["Ti", 0.5614, 0.0936, 0.6623], ["O", 0.4881, 0.0014, 0.625], ["Ti", 0.5958, 0.8601, 0.9043], ["Y", 0.9249, 0.8279, 0.8021], ["Ti", 0.1781, 0.3572, 0.6738], ["O", 0.994, 0.4, 0.832], ["O", 0.1801, 0.3038, 0.4959], ["O", 0.2123, 0.2774, 0.8129], ["O", 0.6835, 0.4146, 0.9471], ["O", 0.3975, 0.1885, 0.4989], ["Y", 0.7947, 0.111, 0.8666], ["O", 0.091, 0.1315, 0.9728], ["Y", 0.2889, 0.0268, 0.6045], ["Ti", 0.8361, 0.6491, 0.5648], ["O", 0.5344, 0.7986, 0.7359], ["Ti", 0.6918, 0.7111, 0.7525], ["O", 0.2173, 0.9269, 0.9529], ["O", 0.1352, 0.5564, 0.8843], ["O", 0.0514, 0.5214, 0.4835], ["O", 0.4746, 0.0229, 0.7108], ["Ti", 0.7799, 0.3587, 0.5235], ["O", 0.1636, 0.6771, 0.6935], ["O", 0.9443, 0.4918, 0.7458], ["O", 0.0186, 0.2074, 0.7866], ["Ti", 0.7743, 0.2684, 0.9404], ["O", 0.8469, 0.4439, 0.671], ["O", 0.2007, 0.1045, 0.5475], ["O", 0.6399, 0.9816, 0.868], ["O", 0.7555, 0.2054, 0.8059], ["Ti", 0.5439, 0.883, 0.5824], ["O", 0.8864, 0.0649, 0.5719], ["O", 0.2503, 0.1109, 0.7548], ["Ti", 0.4704, 0.3246, 0.5263], ["Ti", 0.1696, 0.242, 0.757], ["O", 0.7355, 0.6627, 0.7007], ["O", 0.8455, 0.3047, 0.8917], ["Ti", 0.0396, 0.51, 0.537], ["O", 0.8612, 0.5638, 0.8593], ["O", 0.0434, 0.9062, 0.547], ["Ti", 0.1968, 0.7318, 0.6402], ["Y", 0.716, 0.3308, 0.6414], ["O", 0.2719, 0.6914, 0.7774], ["O", 0.0705, 0.2681, 0.71], ["Ti", 0.3113, 0.0236, 0.712], ["Ti", 0.0116, 0.1819, 0.613], ["O", 0.1414, 0.2649, 0.6268], ["Y", 0.9593, 0.4688, 0.9073], ["O", 0.5949, 0.0726, 0.4681]]}, "definitions": "The barrier for holes is the channel's valence edge less the insulator's, and that for electrons is the insulator's conduction edge less the channel's. By our own rule, the glass's valence edge passes over one filled level for every 20 anions, which in oxides usually puts it 0.2 to 0.7 eV under the highest, and with nitrogen can put it further. Its conduction edge passes over up to as many empty levels that are spread over fewer than ten atoms.", "run_times": ["r²SCAN and HSE06 on the channel's crystal in our DFT code (8 atoms): 85 s on 16 vCPUs (Intel Xeon).", "melt, quench and vibrations of the glass with PET-MAD, 6 runs (116 atoms): 1,840 to 1,941 s each on 4 vCPUs (AMD EPYC).", "r²SCAN relaxation of the glass in our DFT code, 6 runs (116 atoms): 172 to 366 s each on 16 vCPUs (AMD EPYC).", "levels of the glass in our DFT code, once with HSE06 and twice with dielectric-dependent PBE0, 6 runs (116 atoms): 298 to 775 s each on 16 vCPUs (AMD EPYC, Intel Xeon).", "melt and quench of the insulator on the channel with PET-MAD, 10 runs (245 atoms): 1,156 to 2,192 s each on 16 vCPUs (AMD EPYC).", "r²SCAN relaxation of the stack in our DFT code, 10 runs (245 atoms): 227 to 629 s each on 16 vCPUs (AMD EPYC, Intel Xeon)."]}